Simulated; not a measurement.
{"formula": "LaTiO2N", "space_group": "I2_12_12_1", "property": "Seebeck coefficient against doping and temperature", "of": {"carriers": "electrons"}, "method": {"name": "Boltzmann equation at a constant relaxation time, on HSE06's bands with spin–orbit coupling, as our own script fitted them to its levels and r²SCAN's", "program": "The DFT code and BoltzTraP2 26.3.1", "known_error": "In our only tests with gaps over 1 eV in r²SCAN, on three oxides and TiCoSb, whose gaps reach 2.2 eV, it fell short of all 14 measured coefficients, typically by a third."}, "notes": ["BoltzTraP2 interpolated the bands from 342 k-points that symmetry leaves distinct, and misses further points near the edges by about 1 meV.", "Each mass is that of one parabolic band with as many electrons and the same conductivity or Seebeck coefficient.", "The values without an axis are for grains of all orientations side by side.", "While one sign of carrier conducts, the coefficient depends on how the relaxation time changes with energy, and not on its length. The second set of values has scattering in proportion to the density of states, which in doped crystals missed measurements by more, nearly always falling short, and sometimes had the wrong sign.", "Doping only moves the Fermi level in the static crystal's bands, which is crude at 10²¹ per cm³. Phonon drag and polarons are left out, and whether the crystal can be so doped or so heated isn't calculated.", "The remaining notes are on the crystal's structure and ground state.", "The gap in r²SCAN is typically 20 to 30% too narrow, by our tests."], "values": {"net_doping_per_cm3": [1e+18, 1e+19, 1e+20, 1e+21], "seebeck_coefficient_microvolt_per_K": {"300 K": [-513, -317, -146, -63], "600 K": [-633, -436, -250, -117], "900 K": [-711, -513, -321, -157]}, "seebeck_coefficient_with_scattering_by_density_of_states_microvolt_per_K": {"300 K": [-454, -260, -91, -18], "600 K": [-545, -348, -161, -47], "900 K": [-610, -412, -221, -82]}, "seebeck_coefficient_by_axis_microvolt_per_K": {"a": {"300 K": [-507, -311, -139, -53], "600 K": [-617, -420, -234, -102], "900 K": [-690, -492, -300, -141]}, "b": {"300 K": [-521, -325, -152, -59], "600 K": [-637, -440, -252, -110], "900 K": [-708, -510, -317, -150]}, "c": {"300 K": [-507, -312, -156, -112], "600 K": [-718, -522, -343, -177], "900 K": [-804, -606, -410, -212]}}, "conductivity_over_relaxation_time_1e18_per_ohm_m_s": {"300 K": [0.038, 0.38, 3.8, 35], "600 K": [0.037, 0.37, 3.7, 34], "900 K": [0.035, 0.35, 3.5, 33]}, "conductivity_over_relaxation_time_by_axis_1e18_per_ohm_m_s": {"a": {"300 K": [0.06, 0.59, 5.8, 43], "600 K": [0.054, 0.54, 5.2, 41], "900 K": [0.047, 0.47, 4.5, 38]}, "b": {"300 K": [0.048, 0.48, 5.0, 48], "600 K": [0.049, 0.49, 5.0, 45], "900 K": [0.047, 0.47, 4.7, 43]}, "c": {"300 K": [0.0062, 0.061, 0.58, 13], "600 K": [0.008, 0.08, 0.87, 15], "900 K": [0.012, 0.12, 1.2, 17]}}, "fermi_level_above_the_conduction_band_bottom_eV": {"300 K": [-0.09, -0.02, 0.06, 0.24], "600 K": [-0.24, -0.12, 0.02, 0.22], "900 K": [-0.42, -0.24, -0.05, 0.19]}, "conductivity_mass_in_electron_masses": {"300 K": [0.75, 0.75, 0.74, 0.81], "600 K": [0.76, 0.76, 0.77, 0.84], "900 K": [0.8, 0.8, 0.81, 0.87]}, "seebeck_mass_in_electron_masses": {"300 K": [1.2, 1.2, 1.3, 2.2], "600 K": [1.5, 1.5, 1.6, 2.2], "900 K": [1.8, 1.8, 1.9, 2.2]}, "highest_power_factor_over_relaxation_time_1e10_W_per_m_K2_s": {"300 K": 14, "600 K": 46, "900 K": 81}, "doping_at_that_power_factor_per_cm3": {"300 K": 1e+21, "600 K": 1e+21, "900 K": 1e+21}, "seebeck_coefficient_at_that_power_factor_microvolt_per_K": {"300 K": -63, "600 K": -117, "900 K": -157}, "with_a_coefficient_of_at_least_100_microvolt_per_K": {"highest_power_factor_over_relaxation_time_1e10_W_per_m_K2_s": {"300 K": 9.7}, "doping_at_that_power_factor_per_cm3": {"300 K": 3e+20}, "seebeck_coefficient_at_that_power_factor_microvolt_per_K": {"300 K": -101}}, "gap_of_these_bands_eV": 2.28}, "structure": {"cell": {"a": 5.614, "b": 5.629, "c": 7.778}, "sites": [["La", "4b", 0.25, 0.0072, 0], ["Ti", "4a", 0.7302, 0, 0.25], ["O", "4b", 0.25, 0.5727, 0], ["O", "4c", 0, 0.25, 0.2062], ["N", "4c", 0, 0.25, 0.7849]], "relaxed_in": "r²SCAN", "starting_structure": "a calculated one from the Materials Project"}, "ground_state": {"method": "r²SCAN", "program": "dft", "energy_above_hull_meV_per_atom": 0, "magnetic_order": "none"}, "notes_on_the_results": {"notes": ["The bands are r²SCAN's, corrected by a fit to HSE06's own levels at 62 k-points. Near the edges the fit misses a point that is left out of it by about 6 meV, on average.", "The bands have a gap of 2.28 eV, against a gap of 1.59 eV in r²SCAN with spin–orbit coupling. HSE06 places f bands only roughly, so these results would be unreliable if the narrow f bands of La lay near a band edge, which this calculation doesn't tell.", "Within 0.3 eV of their bottom, the conduction bands have minima at Γ (one valley), at Γ (one valley, 0.15 eV higher) and at Γ (one valley, 0.25 eV higher).", "The highest power factor is sought among the dopings of 10¹⁷ to 10²¹ per cm³ that give the coefficient the carriers' own sign, and leave the Fermi level within 0.5 eV of the gap. At 300, 600 and 900 K it is still rising at one of those limits. At 300 K its coefficient is under 100 μV/K in size, so the carriers' own conduction of heat would leave a poor thermoelectric."]}, "run_times": {"this_property": ["r²SCAN+SOC single point with band energies, 4 runs (10 atoms, 4×4×4 k-mesh): from 15 s (bands at 58 k-points) to 33 s (bands at 164 k-points) on 16 vCPUs (AMD EPYC), summing to 87 s.", "r²SCAN+SOC single point with band energies, 2 runs (10 atoms, 4×4×4 k-mesh): 19 s (bands at 5 k-points) and 20 s (bands at 13 k-points) on 4 vCPUs (AMD EPYC).", "Gaussian-process model of a hybrid's correction to the bands, 4 runs: 2 to 3 s each on 4 vCPUs (AMD EPYC), summing to 11 s.", "HSE06+SOC single point with band energies, 3 runs (10 atoms, 48 k-points, light settings): from 72 s to 87 s (both of those: bands at 15 k-points) on 16 vCPUs (AMD EPYC), summing to 4.0 min.", "BoltzTraP2, band interpolation and Boltzmann transport (10 atoms, 14 bands, 342 irreducible k-points): 12 s on 4 vCPUs (AMD EPYC).", "BoltzTraP2, band interpolation and search for valleys (10 atoms, 14 bands, 342 irreducible k-points): 6 s on 4 vCPUs (AMD EPYC).", "Together these used 92 vCPU-minutes."]}}